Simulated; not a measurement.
{"formula": "HfZrCS", "space_group": "P6_3mc", "property": "Bader charges", "method": {"name": "r²SCAN, with Bader's analysis of the density", "program": "our DFT code", "known_error": "In our tests on over 100 crystals, our DFT code's and VASP's mean charges of an element differed by 0.01 e in the median, and by about 0.3 e at most, in perchlorates, where our DFT code's match a calculation with all the electrons."}, "notes": ["A Bader charge is not an oxidation state: in a salt it's usually smaller, and in an alloy it also counts how the atoms share the space.", "Our own script averages the atoms' charges, and gives any maximum of the density on a bond between two like atoms of a non-metal or metalloid to those atoms.", "Electrons between the atoms, as in an electride, count as an atom's unless the density has a maximum there.", "The values leave out spin–orbit coupling."], "structure": {"cell": {"a": 3.402, "c": 12.118}, "sites": [["Hf", "2b", "1/3", "2/3", 0], ["Zr", "2b", "1/3", "2/3", 0.3], ["C", "2a", 0, 0, 0.404], ["S", "2b", "1/3", "2/3", 0.6477]], "relaxed_in": "r²SCAN", "starting_structure": "a calculated one from the Open Quantum Materials Database"}, "values": {"mean_charges_e": {"Hf": 1.89, "Zr": 1.78, "C": -2.25, "S": -1.42}, "mean_basin_volumes_Å3": {"Hf": 12.2, "Zr": 12.8, "C": 14.7, "S": 21.0}}, "ground_state": {"method": "r²SCAN", "program": "our DFT code", "energy_above_hull_meV_per_atom": 0, "magnetic_order": "none"}, "run_times": {"this_property": ["Our DFT code, r²SCAN single point with Bader charges (8 atoms, 900 k-points): 30 s on 4 vCPUs (AMD EPYC)."]}}